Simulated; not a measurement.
{"formula": "Pr2Fe2O3S2", "space_group": "I4/mmm", "property": "band gap and magnetic moments under pressure", "method": {"name": "r²SCAN, from cells of slightly less and more volume with the shape and atoms relaxed, at 0 K", "program": "our DFT code", "known_error": "In our tests of r²SCAN on nine mostly stiff crystals without moments, the gap's dE/d ln V was on average 1.0 eV from the measured one and its dE/dP 7 meV per GPa, though a soft crystal's error per GPa can be many times that, and those tests say nothing of a magnet's slopes; none of those tests used our PAW files with 4f in the core."}, "notes": ["With 4f held in the core, the band edges are those of the other electrons, and the real crystal may have a 4f level between them.", "The remaining notes are on the crystal's structure and ground state.", "Pr is calculated as trivalent, with its 4f electrons held in the core, so their moment and levels are left out. Its PAW file is pslibrary's, regenerated with an added f projector that was set by agreement with VASP.", "Pr's filled 4f level can really lie above the anions' bands, and narrow the gap greatly.", "r²SCAN can choose the wrong magnetic order, or give one to a crystal that really has none.", "r²SCAN puts the magnetic metals Cr, Fe and Co too low in energy beside many of their compounds, so this crystal's energy above the hull may be too high."], "caution": "Some of these results are doubtful; see the notes after them.", "structure": {"cell": {"a": 4.009, "c": 17.925}, "sites": [["Pr", "4e", 0, 0, 0.1815], ["Fe", "4c", 0, 0.5, 0], ["O", "2a", 0, 0, 0], ["O", "4d", 0, 0.5, 0.25], ["S", "4e", 0, 0, 0.4069]], "relaxed_in": "r²SCAN", "starting_structure": "a calculated one from the Materials Project"}, "values": {"gap_slope_with_pressure_meV_per_GPa": -3.0, "gap_slope_with_log_volume_eV": 0.27, "least_direct_gap_slope_with_log_volume_eV": 0.23, "log_moment_slope_with_log_volume": 0.12, "hydrostatic_bulk_modulus_GPa": 89.6}, "ground_state": {"method": "r²SCAN", "program": "our DFT code", "energy_above_hull_meV_per_atom": 55, "band_gap_eV": 0.61, "magnetic_order_without_4f_moments": "antiferromagnetic"}, "notes_on_the_results": {"notes": ["With 2% less and more volume (steps of 0.02 in ln V), and the shape and atoms relaxed, in the same magnetic order, the pressure changes by +1.87 and −1.71 GPa, which is a bulk modulus of 89.6 GPa. Each 1% of volume changes a by 0.18% and c by 0.64%.", "The r²SCAN gap changes by −6 meV when squeezed and by +5 meV when stretched, so dE/d ln V is 0.27 eV and dE/dP is −3.0 meV per GPa.", "The least direct gap changes by −4 meV when squeezed and by +5 meV when stretched, so its dE/d ln V is 0.23 eV and its dE/dP is −2.6 meV per GPa.", "The integral of the spin density's size, which is 0.83 μB per atom, changes by −0.24% when squeezed and by +0.22% when stretched, so d ln m/d ln V is 0.12.", "A slope of under 1 eV in the volume is within the method's error, so even its sign is unsure.", "The remaining notes are on the crystal's structure and ground state.", "Without a U, the gap in r²SCAN of a compound with moments on an open d shell can be several times too narrow."]}, "run_times": {"this_property": ["Our DFT code, r²SCAN relaxation in a fixed cell, 7 runs (36 atoms, 75 k-points, spin-polarised): from 67 s (2 steps) to 2.4 min (4 steps) on 16 vCPUs (AMD EPYC), summing to 12 min.", "Our DFT code, r²SCAN single point with band energies, 3 runs (36 atoms, 75 k-points, spin-polarised): from 77 s (bands at 52 k-points) to 85 s (bands at 53 k-points) on 16 vCPUs (AMD EPYC), summing to 4.1 min.", "Together these used 4.3 vCPU-hours."]}}